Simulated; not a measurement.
{"formula": "BaEuGa4O8", "space_group": "Imm2", "property": "relaxed structure and formation energy", "method": {"name": "r²SCAN", "program": "dft", "known_error": "On oxides and halides in our tests, it missed measured formation enthalpies by 0.07 eV per atom and volumes by 1% on average. Its competing phases and elements may have used any of our builds. Put on one zero, their energies agreed within 0.13 meV per atom in nine of ten, but about one magnetic run in fifty ended in another state."}, "notes": ["A learned potential took the relaxation's first steps, and DFT finished it. No distortion of lower symmetry was looked for, except any that an order of spins or orbitals brings, so the crystal may be unstable against one.", "The hull is built from a list of measured and predicted phases of these elements, in the same method. Most of those were relaxed by a learned potential and then loosely by DFT, which in a few left the potential's cell as it was.", "The states at the Fermi level are averaged over about 0.1 eV.", "A label such as O1 counts that element's sites, in the structure's order.", "Our list of phases has no other structure of this formula, so none was compared.", "r²SCAN can make the volume of a compound of divalent Eu 5% too small.", "r²SCAN can choose the wrong magnetic order in a metal."], "caution": "Some of these results are doubtful; see the notes after them.", "structure": {"cell": {"a": 8.397, "b": 9.28, "c": 5.234}, "sites": [["Ba", "2a", 0, 0, 0], ["Eu", "2b", 0, 0.5, 0.4317], ["Ga", "8e", 0.2075, 0.3325, 0.9596], ["O", "4c", 0.2013, 0, 0.5813], ["O", "4d", 0, 0.3225, 0.075], ["O", "8e", 0.2108, 0.3328, 0.6066]], "relaxed_in": "r²SCAN", "before_relaxation": {"source": "a calculated one from the Open Quantum Materials Database", "space_group": "Imm2", "cell": {"a": 8.242, "b": 9.219, "c": 5.166}, "sites": [["Ba", "2a", 0, 0, 0], ["Eu", "2b", 0, 0.5, 0.4175], ["Ga", "8e", 0.2093, 0.3329, 0.9447], ["O", "4c", 0.1902, 0, 0.5612], ["O", "4d", 0, 0.3237, 0.0717], ["O", "8e", 0.2069, 0.3356, 0.5862]]}}, "values": {"formation_energy_eV_per_atom": -2.453, "energy_above_hull_meV_per_atom": 12, "cohesive_energy_eV_per_atom": 5.19, "band_gap_eV": 0.0, "states_at_fermi_level_per_eV_per_atom": 0.28, "unenhanced_sommerfeld_coefficient_mJ_per_K2_per_mol_of_atoms": 0.66, "density_g_per_cm3": 5.67, "volume_Å3_per_atom": 14.57, "magnetic_order": "ferromagnetic", "kind_of_order_is_decided_in_this_method": false, "net_moment_μB_per_formula_unit": 6.88, "dimensions_of_bonding": 3, "is_polar": true, "nearest_neighbours_Å": {"Ga–O": 1.85, "Eu–O": 2.49, "Ba–O": 2.77}, "neighbours": {"Ba": "10 O (8 at 2.77 to 3.02 and 2 at 3.48 Å) [4 more O at 4.11 Å]", "Eu": "8 O (2 at 2.49, 4 at 2.53 and 2 at 3.11 Å)", "Ga": "4 O at 1.85 Å [GaO₄ tetrahedron, angles 100 to 114°]", "O1": "2 Ga at 1.85 Å (115° apart), 2 Ba at 2.77 and 3.48 Å and 1 Eu at 3.11 Å", "O2": "2 Ga at 1.85 Å (141° apart), 1 Eu at 2.49 Å and 1 Ba at 3.02 Å", "O3": "2 Ga at 1.85 Å (115° apart), 1 Eu at 2.53 Å and 1 Ba at 2.94 Å"}, "shortest_distances_of_other_pairs_Å": {"Ga–Ga": 3.11, "Eu–Ga": 3.4, "Ba–Ga": 3.55}, "lowest_mixture_of_other_formulas": [{"formula": "Eu2Ga3O7", "space_group": "P-42_1m", "share_of_atoms": 0.429, "formation_energy_eV_per_atom": -2.592, "structure_is_by_analogy": true}, {"formula": "BaGa2O4", "space_group": "Cmc2_1", "share_of_atoms": 0.333, "formation_energy_eV_per_atom": -2.454, "structure_is_by_analogy": true}, {"formula": "Ba2Ga6O11", "space_group": "Pnnm", "share_of_atoms": 0.226, "formation_energy_eV_per_atom": -2.368, "structure_is_from": "the Materials Project"}, {"formula": "Ga", "share_of_atoms": 0.012}], "energy_above_that_mixture_meV_per_atom": 12}, "notes_on_the_results": {"notes": ["Through its 10 O, Ba shares faces with 2 Eu, edges with 2 Ba and 8 Ga, and corners with 4 Eu and 4 Ga. Through its 8 O, Eu shares faces with 2 Ba, edges with 4 Ga, and corners with 4 Ba and 8 Ga. Through its 4 O, Ga shares edges with 2 Ba and 1 Eu, and corners with 1 Ba, 2 Eu and 4 Ga (Ga–O–Ga 115 to 141°).", "The formation energy is relative to bcc Ba, distorted bcc Eu (antiferromagnetic in r²SCAN), α-Ga and O₂ molecules.", "The relaxed crystal is itself among the listed phases, one built by analogy with a form of BaCaGa₄O₈.", "Going by its formulas, the lowest mixture of competing phases holds more trivalent Eu than the crystal does. r²SCAN binds that ion too weakly, and so puts the crystal too low against that mixture.", "The magnetic order is undecided, since the lowest states are too close to rank with confidence.", "It has no gap, as the valence and conduction bands overlap, by at least 0.56 eV. r²SCAN puts europium's filled 4f states too high, which often closes a gap, and then makes its magnetic order unreliable. In that functional the crystal's electrons nearly fill whole bands, so the real one may well be a semiconductor."]}, "run_times": {"relaxation_and_ground_state": ["The learned potential PET-OMat, first guess at the structure, which DFT may not use (14 atoms): 9 s on 4 vCPUs (Intel Xeon).", "r²SCAN single point, 2 runs (14 atoms, spin-polarised): 22 s (96 k-points, light settings) and 26 s (45 k-points) on 4 vCPUs.", "r²SCAN single point, 5 runs (spin-polarised): from 22 s (28 atoms, 48 k-points, light settings) to 52 s (14 atoms, 500 k-points) on 16 vCPUs, summing to 3.1 min.", "r²SCAN relaxation (14 atoms, 180 k-points, spin-polarised, 5 steps): 23 s on 16 vCPUs (Intel Xeon).", "r²SCAN single point (28 atoms, 72 k-points, spin-polarised, light settings): 41 s on 16 vCPUs (AMD EPYC).", "r²SCAN single point (14 atoms, 144 k-points, spin-polarised, light settings): 64 s on 4 vCPUs (AMD EPYC).", "r²SCAN single point with band energies (14 atoms, 576 k-points, bands at 228 k-points, spin-polarised): 67 s on 16 vCPUs (AMD EPYC).", "Together these used 93 vCPU-minutes."]}}